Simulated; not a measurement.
{"formula": "NaLi2Rh3O6", "space_group": "C2/m", "property": "spin–orbit splittings at the band edges", "method": {"name": "r²SCAN with spin–orbit coupling", "program": "dft", "known_error": "In our tests on 11 semiconductors with no atom heavier than tellurium, r²SCAN's split-off energies were typically 5% under the measured ones (in Carrier and Wei, arXiv:cond-mat/0403409), while its gaps are usually too narrow, and its spin splittings have had only one test against measurement (Sakano et al., arXiv:1205.3005)."}, "notes": ["The bands, and so the gap, were made self-consistent with spin–orbit coupling, with no atom moved.", "The crystal has an inversion, which with time reversal keeps every level twofold, so no band's spins are split.", "Coordinates of k are in the reciprocal axes of the conventional cell.", "The remaining notes are on the crystal's structure and ground state.", "In our tests on compounds of Rh, Ir, Pd, Pt or Au with oxygen or a halogen, the gap in r²SCAN was typically 30 to 50% narrower than HSE06's, which may itself be too wide."], "structure": {"cell": {"a": 13.129, "b": 3.072, "c": 6.018, "beta": 101.44}, "sites": [["Na", "2a", 0, 0, 0], ["Li", "4i", 0.3308, 0, 0.6588], ["Rh", "2c", 0, 0, 0.5], ["Rh", "4i", 0.3333, 0, 0.1675], ["O", "4i", 0.1612, 0, 0.5976], ["O", "4i", 0.1758, 0, 0.0682], ["O", "4i", 0.4941, 0, 0.2744]], "relaxed_in": "r²SCAN", "starting_structure": "a calculated one from the Alexandria database"}, "values": {"r²SCAN_gap_without_the_coupling_eV": 1.71, "r²SCAN_gap_with_the_coupling_eV": 1.71, "valence_top_at": "near k = (0.67, 0, 0.08)", "conduction_bottom_at": "near k = (0.09, 0.28, 0.48)", "valence_spin_splitting_meV": 0, "valence_spin_splitting_coefficient_α_eV_Å": 0, "conduction_spin_splitting_meV": 0, "conduction_spin_splitting_coefficient_α_eV_Å": 0}, "ground_state": {"method": "r²SCAN", "program": "dft", "energy_above_hull_meV_per_atom": 15, "magnetic_order": "none"}, "notes_on_the_results": {"notes": ["Without the coupling, neither edge is a threefold level that lies clear of the other bands, so no split-off energy is given."]}, "run_times": {"this_property": ["r²SCAN+SOC single point with band energies (12 atoms, 80 k-points, with a search for the band edges over many further k-points): 12 s on 16 vCPUs (AMD EPYC)."]}}